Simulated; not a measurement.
{"formula": "Mg3BeAl8O16", "space_group": "P6_3mc", "property": "phonon spectrum", "method": {"name": "harmonic phonons by finite displacements in r²SCAN", "program": "The DFT code for the forces and phonopy 4.13 for the interpolation, with our own scripts for the force constants and sums", "known_error": "In our tests of r²SCAN on insulators without moments, the highest optical frequency at Γ, without any longitudinal shift, was typically 1.3% from the measured one (91 crystals) and the entropy at 298 K 1.2% (62), with nine in ten within about 6 and 4%, but one soft polar mode was 30% too low."}, "notes": ["The force constants are from frozen waves at 4 distinct wavevectors, on a superlattice that is at least 11 Å across.", "The LO–TO splitting is from Born charges and ε∞ found by perturbation theory with r²SCAN.", "The sums over the modes are given whether or not the crystal survives to each temperature, and leave out anharmonicity and thermal expansion.", "An instability between the calculated wavevectors could be missed, as could a weak one to a uniform strain.", "The Debye temperature is that of a Debye spectrum with the same mean frequency, and can lie far from the usual one, which rests on the sound waves.", "The dispersion's lines are in the reciprocal axes of the conventional cell, and run from Γ up to the wave that doubles the primitive cell. A point with * is interpolated, which is least sure for the lowest branches, and can make a real mode imaginary. At ζ = 0 the longitudinal modes have their shift for that direction. Only the lowest and the highest modes are listed, and … stands for the rest.", "The remaining notes are on the crystal's structure and ground state.", "The gap in r²SCAN is typically 20 to 30% too narrow, by our tests."], "caution": "The crystal's structure or ground state is in some doubt; see the notes after the results.", "structure": {"cell": {"a": 5.68, "c": 18.323}, "sites": [["Mg", "2a", 0, 0, 0], ["Mg", "2a", 0, 0, 0.2008], ["Mg", "2b", "1/3", "2/3", 0.2665], ["Be", "2b", "1/3", "2/3", 0.0038], ["Al", "2b", "1/3", "2/3", 0.4506], ["Al", "2b", "1/3", "2/3", 0.733], ["Al", "6c", 0.1669, 0.8331, 0.8609], ["Al", "6c", 0.4984, 0.5016, 0.1066], ["O", "2a", 0, 0, 0.3088], ["O", "2b", "1/3", "2/3", 0.1615], ["O", "2b", "1/3", "2/3", 0.5483], ["O", "2b", "1/3", "2/3", 0.9165], ["O", "6c", 0.1618, 0.8382, 0.4175], ["O", "6c", 0.1853, 0.8147, 0.0476], ["O", "6c", 0.1857, 0.8143, 0.6657], ["O", "6c", 0.4807, 0.5193, 0.8003]], "relaxed_in": "r²SCAN", "starting_structure": "a measured one from the Crystallography Open Database"}, "values": {"has_imaginary_modes": false, "highest_frequency_cm-1": 986, "optical_frequencies_at_gamma_cm-1": [91, 91, 97, 97, 151, 151, 188, 191, 231, 231, 252, 253, 255, 255, 264, 266, 273, 273, 276, 276, 281, 281, 283, 301, 301, 308, 309, 309, 311, 311, 317, 319, 319, 319, 319, 322, 322, 328, 328, 346, 346, 347, 352, 363, 363, 366, 372, 372, 379, 379, 379, 379, 384, 384, 393, 401, 407, 407, 407, 407, 409, 418, 418, 420, 420, 437, 437, 440, 440, 440, 451, 451, 455, 455, 461, 469, 476, 476, 479, 486, 486, 488, 489, 489, 489, 489, 491, 494, 494, 496, 498, 498, 512, 512, 514, 514, 525, 525, 534, 538, 538, 550, 550, 552, 552, 554, 555, 564, 583, 586, 586, 587, 587, 599, 600, 600, 605, 605, 606, 610, 610, 622, 622, 625, 635, 639, 644, 648, 648, 655, 655, 661, 661, 664, 664, 671, 671, 674, 675, 675, 691, 693, 710, 710, 710, 710, 717, 723, 749, 749, 750, 750, 755, 757, 766, 770, 775, 788, 797, 817, 835, 838, 856, 953, 986], "frequencies_at_zone_boundary_cm-1": {"A": [48, 48, 48, 48, 98, 98, 133, 133, 133, 133, 243, 243, 243, 243, 252, 252, 262, 262, 265, 265, 274, 274, 274, 274, 292, 292, 292, 292, 310, 310, 310, 310, 310, 310, 320, 320, 320, 320, 328, 328, 335, 335, 335, 335, 345, 345, 371, 371, 371, 371, 371, 371, 380, 380, 380, 380, 395, 395, 402, 402, 407, 407, 407, 407, 419, 419, 419, 419, 441, 441, 441, 441, 450, 450, 450, 450, 465, 465, 467, 467, 483, 483, 483, 483, 488, 488, 488, 488, 490, 490, 496, 496, 496, 496, 513, 513, 513, 513, 527, 527, 532, 532, 532, 532, 551, 551, 551, 551, 560, 560, 582, 582, 586, 586, 586, 586, 602, 602, 602, 602, 607, 607, 616, 616, 616, 616, 633, 633, 652, 652, 652, 652, 658, 658, 662, 662, 662, 662, 673, 673, 673, 673, 688, 688, 710, 710, 710, 710, 720, 720, 750, 750, 750, 750, 755, 755, 768, 768, 780, 780, 806, 806, 837, 837, 856, 856, 986, 986], "M": [160, 162, 165, 180, 192, 194, 198, 202, 213, 215, 217, 226, 228, 236, 248, 258, 264, 269, 272, 286, 286, 292, 294, 301, 303, 303, 310, 310, 311, 312, 312, 318, 325, 331, 332, 337, 337, 339, 345, 346, 355, 358, 358, 360, 364, 365, 375, 376, 377, 379, 385, 389, 392, 393, 396, 397, 400, 402, 407, 409, 411, 413, 416, 422, 424, 424, 426, 428, 432, 434, 439, 439, 441, 445, 452, 455, 456, 458, 461, 462, 469, 472, 474, 479, 480, 480, 488, 492, 493, 495, 502, 502, 505, 507, 510, 511, 512, 512, 517, 520, 525, 525, 537, 540, 542, 542, 546, 547, 549, 549, 555, 559, 560, 573, 576, 580, 586, 586, 591, 599, 605, 605, 613, 614, 620, 620, 621, 630, 638, 646, 651, 652, 652, 655, 655, 657, 660, 662, 664, 664, 673, 680, 700, 702, 707, 708, 709, 710, 719, 722, 728, 740, 748, 753, 754, 760, 770, 780, 789, 799, 807, 813, 826, 832, 858, 874, 935, 937], "L": [162, 162, 170, 170, 193, 193, 200, 200, 215, 215, 222, 222, 233, 233, 252, 252, 263, 263, 278, 278, 292, 292, 298, 298, 303, 303, 311, 311, 314, 314, 316, 316, 326, 326, 335, 335, 339, 339, 341, 341, 355, 355, 358, 358, 371, 371, 376, 376, 380, 380, 384, 384, 394, 394, 396, 396, 400, 400, 409, 409, 410, 410, 415, 415, 421, 421, 427, 427, 434, 434, 441, 441, 449, 449, 451, 451, 459, 459, 464, 464, 465, 465, 479, 479, 481, 481, 490, 490, 493, 493, 501, 501, 506, 506, 510, 510, 514, 514, 517, 517, 524, 524, 538, 538, 542, 542, 547, 547, 548, 548, 558, 558, 568, 568, 578, 578, 585, 585, 593, 593, 607, 607, 616, 616, 617, 617, 625, 625, 642, 642, 651, 651, 654, 654, 655, 655, 663, 663, 664, 664, 674, 674, 701, 701, 708, 708, 709, 709, 722, 722, 731, 731, 754, 754, 756, 756, 778, 778, 789, 789, 811, 811, 829, 829, 867, 867, 936, 936]}, "dispersion_cm-1": {"(ζ, 0, 0)": {"ζ = 0": [0, 0, 0, 91, 91, 97, 97, 151, 151, 188, 191, 231, 231, 252, 253, 255, 255, 264, 266, 273, 273, 276, "…", 838, 856, 893, 953, 986], "ζ = 1/4*": [89, 93, 131, 134, 150, 157, 170, 175, 211, 221, 231, 233, 235, 243, 250, "…", 832, 859, 885, 944, 956], "ζ = 1/2": [160, 162, 165, 180, 192, 194, 198, 202, 213, 215, 217, 226, 228, 236, 248, "…", 832, 858, 874, 935, 937]}, "(ζ, ζ, 0)": {"ζ = 0": [0, 0, 0, 91, 91, 97, 97, 151, 151, 188, 191, 231, 231, 252, 253, 255, 255, 264, 266, 273, 273, 276, "…", 838, 856, 893, 953, 986], "ζ = 1/3*": [182, 182, 185, 188, 196, 196, 227, 229, 229, 236, 236, 238, 247, 247, 255, 257, 257, 258, 267, 273, 273, 280, "…", 806, 824, 824, 850, 859, 933, 933], "ζ = 1/2": [160, 162, 165, 180, 192, 194, 198, 202, 213, 215, 217, 226, 228, 236, 248, "…", 832, 858, 874, 935, 937]}, "(0, 0, ζ)": {"ζ = 0": [0, 0, 0, 91, 91, 97, 97, 151, 151, 188, 191, 231, 231, 252, 253, 255, 255, 264, 266, 273, 273, 276, 276, 281, 281, "…", 834, 838, 856, 856, 986, 986], "ζ = 1/4*": [24, 24, 49, 72, 72, 115, 115, 145, 146, 146, 230, 234, 234, 251, 251, 252, 253, 264, 266, 273, 273, 275, 275, "…", 835, 838, 856, 856, 986, 986], "ζ = 1/2": [48, 48, 48, 48, 98, 98, 133, 133, 133, 133, 243, 243, 243, 243, 252, 252, 262, 262, 265, 265, 274, 274, 274, 274, 292, 292, 292, 292, 310, 310, 310, 310, 310, 310, 320, 320, 320, 320, 329, 329, 335, 335, 335, 335, 345, 345, "…", 780, 780, 806, 806, 837, 837, 856, 856, 986, 986]}}, "density_of_states": {"bin_width_cm-1": 50, "percent_of_modes": [0, 0, 1, 3, 4, 7, 9, 9, 11, 10, 9, 7, 8, 7, 5, 5, 2, 1, 1, 0]}, "mean_frequency_cm-1": 490, "mean_frequency_by_element_cm-1": {"Mg": 366, "Be": 686, "Al": 439, "O": 526}, "debye_temperature_of_the_mean_frequency_K": 939, "widest_gap_cm-1": 40, "branch_groups": [{"branches": 164, "range_cm-1": [0, 838], "kinetic_energy_percent": {"O": 58, "Al": 29, "Mg": 11}}, {"branches": 2, "range_cm-1": [850, 893], "kinetic_energy_percent": {"O": 51, "Al": 28, "Be": 19}}, {"branches": 2, "range_cm-1": [933, 986], "kinetic_energy_percent": {"Be": 63, "O": 29}}], "zero_point_energy_meV_per_atom": 91.1, "vibrational_free_energy_meV_per_atom": {"50 K": 91, "100 K": 91, "200 K": 88, "298 K": 79, "600 K": 23, "1000 K": -105}, "vibrational_entropy_J_per_K_mol_atoms": {"50 K": 0.1, "100 K": 1.1, "200 K": 5.5, "298 K": 10.9, "600 K": 24.5, "1000 K": 36.2}, "isochoric_heat_capacity_J_per_K_mol_atoms": {"50 K": 0.4, "100 K": 3.0, "200 K": 10.7, "298 K": 16.0, "600 K": 22.0, "1000 K": 23.8}, "isochoric_specific_heat_at_298_K_J_per_g_K": 0.808, "mean_on_site_force_constant_N_per_m": {"Mg": 219, "Be": 273, "Al": 353, "O": 287}, "rms_displacement_along_one_axis_at_298_K_Å": {"Mg": 0.063, "Be": 0.067, "Al": 0.056, "O": 0.061}, "rms_displacement_along_one_axis_at_0_K_Å": {"Mg": 0.047, "Be": 0.057, "Al": 0.041, "O": 0.048}, "rms_displacement_by_axis_at_298_K_Å": {"Mg": {"c": 0.064, "perpendicular to c": 0.063}, "Be": {"c": 0.06, "perpendicular to c": 0.071}, "Al": {"c": 0.057, "perpendicular to c": 0.056}, "O": {"c": 0.061, "perpendicular to c": 0.061}}}, "ground_state": {"method": "r²SCAN", "program": "dft", "energy_above_hull_meV_per_atom": 0, "magnetic_order": "none"}, "notes_on_the_results": {"notes": ["The optical frequencies at Γ are without the shift of the longitudinal modes, which takes none above the highest.", "The zone's boundary is listed only where a wave doubles the cell. The softest mode there has 46% of its kinetic energy on O, 39% on Al and 13% on Mg, and moves the atoms mostly perpendicular to c.", "The remaining notes are on the crystal's structure and ground state.", "Learned potentials relaxed some other structures of this formula and put them higher, and DFT didn't calculate them, so one may still be lower."]}, "run_times": {"this_property": ["r²SCAN single point (56 atoms, 32 k-points): 39 s on 4 vCPUs (AMD EPYC).", "r²SCAN single point, 168 runs: from 16 s (56 atoms, 32 k-points) to 66 s (112 atoms, 16 k-points) on 16 vCPUs, summing to 1.8 h.", "r²SCAN DFPT permittivity and Born charges with their ground state (56 atoms, 32 k-points, further k-points of its own for the field's response): 22 s on 16 vCPUs (AMD EPYC).", "phonopy, phonon spectrum and thermal properties from given force constants (56 atoms): 15 s on 4 vCPUs (AMD EPYC).", "phonopy, phonon density of states from given force constants (56 atoms): 6 s on 4 vCPUs (AMD EPYC).", "phonopy, phonon dispersion from given force constants (56 atoms): 3 s on 4 vCPUs (AMD EPYC).", "Together these used 29 vCPU-hours."]}}